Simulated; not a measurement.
{"material": "amorphous Zn₀.₉Ge₀.₁O₁.₁ on GaN", "family": "amorphous insulators on GaN and silicon carbide", "design": {"channel": "GaN", "host": "Zn", "guest": "Ge", "share": 0.1, "nitrogen": 0}, "what": "one cell of amorphous Zn₀.₉Ge₀.₁O₁.₁", "formula": "Zn58Ge7O72", "method": "Quenched from the melt with the learned potential PET-MAD, which also gave the vibrations, and relaxed with its cell in r²SCAN (our DFT code). The gap with vibrations is from one snapshot, so its difference from the gap at rest is noisy. A gap is at Γ. It passes over one filled level for every 20 anions, and up to as many empty ones that are spread over fewer than ten atoms. The optical permittivity is from r²SCAN in VASP.", "check_against_measurements": {"summary": "Barriers for holes were compared with 18 photoemission values from three groups, mostly of simple oxides on GaN. A change of insulator within one group's values was 0.63 eV off, against 1.03 eV for predicting no change, but among the metal oxides alone it was hardly better than predicting no change. Barriers for electrons failed the same check (1.6 eV off, no better than no change), and oxynitrides, the interface's own dipole and the other properties are unchecked.", "properties": {"barrier for holes": {"bar": "missed, with an error in a change of 0.63 eV, where 0.5 was allowed and predicting no change gives 1.03", "least_change_taken_as_resolved": "0.65 eV"}}, "failed": {"barrier for electrons": "an error in a change of 1.63 eV, against a bar of 0.50 and 1.60 for predicting no change"}}, "known_limit": "Against 12 measured cases on GaN and SiC, ten of this method's conduction edges were within about 0.8 eV, as often high as low. MgO's was about 3 eV too low, and that of an oxide of Al and Ti 1.5 eV too high. So a change in the barrier for electrons between insulators was no better than predicting none.", "caveats": ["By our own rule, a cell is partly crystallised if its cations' strongest Bragg peak is over half a perfect crystal's. Glassy ones have 0.15 to 0.4 of it, and some lie between.", "The hybrid's gaps of these glasses can miss those of real films by about 2 eV either way. Silica's is 9.9 eV against a measured 8.9 (Afanas'ev and Stesmans, 2000), and MgO's barriers on GaN are 2.3 eV for holes and 0.1 for electrons, against a measured 1.2 and 2.8 (Supardan and colleagues, 2019)."], "quench_ps": 15.6, "partly_crystallised": false, "density_g_cm3": 5.137, "optical_permittivity_zz": 3.825, "gap_ev": {"r2scan": 1.566, "hse06": 2.803, "dielectric_dependent_pbe0": 3.64, "dielectric_dependent_pbe0_with_vibrations": 3.447}, "cations": {"Ge": {"anions_around": 4.0, "median_bond_angstrom": 1.752}, "Zn": {"anions_around": 3.948, "median_bond_angstrom": 1.986}}, "largest_force_left_ev_angstrom": 0.026, "structure_from_learned_potential": {"lattice_angstrom": [[12.11, 0.0, 0.0], [0.0, 12.11, 0.0], [0.0, 0.0, 12.11]], "sites_fractional": [["O", 0.2813, 0.802, 0.4232], ["O", 0.2638, 0.5176, 0.8206], ["Zn", 0.518, 0.4348, 0.5497], ["O", 0.0128, 0.2273, 0.766], ["O", 0.4945, 0.0351, 0.5774], ["Zn", 0.1611, 0.14, 0.4641], ["O", 0.4693, 0.6873, 0.3225], ["Zn", 0.7784, 0.8513, 0.9433], ["Zn", 0.7587, 0.7193, 0.362], ["O", 0.8712, 0.4219, 0.2447], ["O", 0.1018, 0.3557, 0.9429], ["Zn", 0.5842, 0.3002, 0.96], ["Zn", 0.3567, 0.323, 0.1038], ["Zn", 0.4461, 0.8202, 0.4066], ["O", 0.5142, 0.6948, 0.0755], ["O", 0.8407, 0.3653, 0.6035], ["Zn", 0.9403, 0.8026, 0.1697], ["Zn", 0.3075, 0.9197, 0.874], ["O", 0.0834, 0.5237, 0.2681], ["Zn", 0.8028, 0.4968, 0.5328], ["O", 0.8935, 0.2395, 0.9684], ["O", 0.2888, 0.8374, 0.1435], ["Zn", 0.1954, 0.1197, 0.0592], ["O", 0.4254, 0.1542, 0.7592], ["Zn", 0.7597, 0.8982, 0.5018], ["O", 0.47, 0.4147, 0.156], ["O", 0.1787, 0.823, 0.8841], ["O", 0.187, 0.3152, 0.4151], ["O", 0.2908, 0.1852, 0.1651], ["Zn", 0.9114, 0.2836, 0.3084], ["O", 0.2241, 0.091, 0.9058], ["Zn", 0.3281, 0.2917, 0.4937], ["O", 0.089, 0.4387, 0.6293], ["Ge", 0.2109, 0.7114, 0.5119], ["O", 0.7851, 0.7957, 0.1055], ["O", 0.2923, 0.6021, 0.2284], ["Zn", 0.3812, 0.7996, 0.6771], ["Zn", 0.5781, 0.9103, 0.6128], ["Zn", 0.9824, 0.5284, 0.725], ["Zn", 0.7277, 0.2719, 0.6546], ["O", 0.2004, 0.0458, 0.3405], ["Zn", 0.7946, 0.4807, 0.9327], ["O", 0.4771, 0.4705, 0.4034], ["Zn", 0.5915, 0.9595, 0.3063], ["Zn", 0.625, 0.8078, 0.1013], ["O", 0.0277, 0.165, 0.5476], ["Zn", 0.2414, 0.4586, 0.6725], ["Zn", 0.7823, 0.6343, 0.126], ["Zn", 0.7152, 0.0633, 0.1046], ["O", 0.7625, 0.1525, 0.7499], ["Zn", 0.7828, 0.7086, 0.7345], ["O", 0.4852, 0.7864, 0.5605], ["Zn", 0.0319, 0.8331, 0.8267], ["Zn", 0.1684, 0.7867, 0.0461], ["Ge", 0.5976, 0.514, 0.791], ["O", 0.4152, 0.3022, 0.9498], ["Ge", 0.3734, 0.069, 0.6523], ["O", 0.5007, 0.5504, 0.8964], ["O", 0.8692, 0.7929, 0.452], ["O", 0.6658, 0.5607, 0.2], ["Zn", 0.9871, 0.3065, 0.6229], ["Zn", 0.374, 0.1506, 0.9107], ["O", 0.0762, 0.76, 0.5067], ["O", 0.884, 0.6637, 0.261], ["O", 0.3825, 0.7686, 0.8334], ["O", 0.8457, 0.0151, 0.5739], ["Zn", 0.1289, 0.5074, 0.9205], ["Zn", 0.5494, 0.1607, 0.4793], ["Zn", 0.969, 0.9736, 0.9843], ["Ge", 0.1853, 0.5353, 0.1641], ["O", 0.5641, 0.5505, 0.6539], ["O", 0.4225, 0.9569, 0.2955], ["Zn", 0.5867, 0.575, 0.3365], ["Zn", 0.7714, 0.1511, 0.9052], ["O", 0.5926, 0.9609, 0.1417], ["Zn", 0.8794, 0.053, 0.7263], ["O", 0.585, 0.2848, 0.5778], ["Zn", 0.9424, 0.1855, 0.1089], ["Zn", 0.3573, 0.571, 0.3704], ["Zn", 0.1048, 0.1094, 0.813], ["Zn", 0.6119, 0.684, 0.5655], ["O", 0.1535, 0.6127, 0.0465], ["O", 0.6172, 0.8476, 0.927], ["O", 0.8779, 0.7815, 0.8393], ["O", 0.8691, 0.6072, 0.6436], ["Zn", 0.2252, 0.8817, 0.2932], ["Zn", 0.9459, 0.6769, 0.5297], ["Ge", 0.9425, 0.5356, 0.2957], ["Zn", 0.413, 0.9499, 0.1319], ["O", 0.9048, 0.4258, 0.8279], ["O", 0.0519, 0.0613, 0.0866], ["O", 0.6244, 0.1444, 0.976], ["Zn", 0.4996, 0.3451, 0.2977], ["Zn", 0.3941, 0.714, 0.1796], ["O", 0.4089, 0.001, 0.9787], ["O", 0.0635, 0.864, 0.2522], ["Ge", 0.9808, 0.3148, 0.8799], ["O", 0.9963, 0.9918, 0.8131], ["Zn", 0.7165, 0.1806, 0.3194], ["O", 0.0629, 0.626, 0.8275], ["O", 0.3184, 0.9507, 0.7104], ["Zn", 0.3789, 0.4421, 0.8887], ["Zn", 0.7165, 0.4009, 0.1792], ["O", 0.8123, 0.0063, 0.9798], ["O", 0.8058, 0.1578, 0.187], ["O", 0.0356, 0.2181, 0.2405], ["O", 0.5971, 0.3669, 0.798], ["O", 0.0086, 0.8159, 0.0245], ["Zn", 0.3484, 0.1051, 0.3047], ["O", 0.2164, 0.397, 0.1415], ["Zn", 0.5673, 0.996, 0.9507], ["O", 0.8401, 0.2137, 0.4279], ["O", 0.6536, 0.3199, 0.2951], ["Zn", 0.1133, 0.4553, 0.464], ["Zn", 0.552, 0.5289, 0.0808], ["O", 0.7145, 0.5881, 0.8291], ["O", 0.427, 0.2223, 0.3835], ["O", 0.6987, 0.5966, 0.4581], ["Zn", 0.5038, 0.7253, 0.9165], ["Zn", 0.958, 0.6737, 0.9454], ["Zn", 0.0597, 0.0444, 0.2516], ["O", 0.6501, 0.0676, 0.4029], ["O", 0.9553, 0.5243, 0.4411], ["O", 0.2301, 0.5713, 0.4705], ["O", 0.2538, 0.7058, 0.6488], ["O", 0.6523, 0.8366, 0.3909], ["O", 0.8831, 0.5689, 0.029], ["O", 0.9627, 0.015, 0.3782], ["O", 0.2835, 0.1474, 0.5716], ["Zn", 0.1758, 0.2899, 0.2547], ["O", 0.6964, 0.8106, 0.6381], ["Zn", 0.4843, 0.2891, 0.7073], ["Zn", 0.2325, 0.6837, 0.8118], ["Ge", 0.914, 0.1022, 0.4803], ["O", 0.6773, 0.4138, 0.0219], ["Zn", 0.0024, 0.8598, 0.3991], ["O", 0.3711, 0.3807, 0.6217]]}, "structure_after_r2scan": {"lattice_angstrom": [[12.399, 0.153, -0.231], [0.153, 11.562, 0.203], [-0.231, 0.203, 12.304]], "sites_fractional": [["O", 0.2708, 0.8054, 0.425], ["O", 0.2617, 0.5174, 0.8236], ["Zn", 0.5166, 0.4431, 0.5474], ["O", 0.001, 0.2275, 0.7817], ["O", 0.4889, 0.0452, 0.585], ["Zn", 0.1534, 0.1326, 0.462], ["O", 0.4566, 0.6947, 0.3197], ["Zn", 0.7779, 0.8512, 0.946], ["Zn", 0.7688, 0.7147, 0.354], ["O", 0.8623, 0.4166, 0.252], ["O", 0.0945, 0.3521, 0.9564], ["Zn", 0.5839, 0.3054, 0.9622], ["Zn", 0.3675, 0.3074, 0.1076], ["Zn", 0.4297, 0.8291, 0.4055], ["O", 0.5051, 0.7006, 0.0761], ["O", 0.8408, 0.3571, 0.611], ["Zn", 0.9381, 0.8045, 0.1685], ["Zn", 0.3082, 0.9227, 0.8685], ["O", 0.0778, 0.4961, 0.2474], ["Zn", 0.7968, 0.4935, 0.5402], ["O", 0.8774, 0.2557, 0.9718], ["O", 0.2793, 0.8507, 0.1428], ["Zn", 0.1949, 0.119, 0.053], ["O", 0.4126, 0.1605, 0.7571], ["Zn", 0.7545, 0.9071, 0.4916], ["O", 0.4623, 0.4221, 0.1558], ["O", 0.1851, 0.8205, 0.8877], ["O", 0.1798, 0.3129, 0.4198], ["O", 0.3234, 0.1468, 0.1389], ["Zn", 0.9017, 0.2623, 0.302], ["O", 0.2245, 0.0904, 0.9009], ["Zn", 0.3258, 0.2976, 0.492], ["O", 0.0939, 0.4478, 0.6397], ["Ge", 0.2089, 0.7066, 0.5122], ["O", 0.7832, 0.7981, 0.1077], ["O", 0.2767, 0.6123, 0.231], ["Zn", 0.3859, 0.7932, 0.6706], ["Zn", 0.5773, 0.9167, 0.613], ["Zn", 0.9835, 0.5376, 0.7244], ["Zn", 0.7281, 0.2607, 0.6519], ["O", 0.206, 0.0522, 0.3305], ["Zn", 0.7886, 0.4804, 0.9354], ["O", 0.4808, 0.4742, 0.3989], ["Zn", 0.5883, 0.9497, 0.3047], ["Zn", 0.623, 0.8083, 0.1041], ["O", 0.0352, 0.1736, 0.5675], ["Zn", 0.2525, 0.4862, 0.6645], ["Zn", 0.783, 0.629, 0.1287], ["Zn", 0.7261, 0.0596, 0.1068], ["O", 0.7552, 0.1325, 0.7499], ["Zn", 0.7838, 0.7116, 0.7319], ["O", 0.4828, 0.7933, 0.5545], ["Zn", 0.0361, 0.8134, 0.8227], ["Zn", 0.1697, 0.7853, 0.0444], ["Ge", 0.5969, 0.5192, 0.7833], ["O", 0.4199, 0.3027, 0.9538], ["Ge", 0.3667, 0.0723, 0.6513], ["O", 0.5026, 0.5585, 0.8822], ["O", 0.8702, 0.8045, 0.4395], ["O", 0.6648, 0.568, 0.2061], ["Zn", 0.991, 0.3142, 0.639], ["Zn", 0.3689, 0.1543, 0.9074], ["O", 0.0762, 0.7569, 0.5165], ["O", 0.8902, 0.6617, 0.259], ["O", 0.388, 0.7706, 0.8257], ["O", 0.8583, 0.0057, 0.5776], ["Zn", 0.1325, 0.5047, 0.9138], ["Zn", 0.548, 0.1603, 0.4785], ["Zn", 0.9762, 0.9674, 0.9799], ["Ge", 0.1887, 0.527, 0.1609], ["O", 0.5695, 0.5588, 0.6457], ["O", 0.4276, 0.9601, 0.293], ["Zn", 0.5825, 0.5903, 0.3349], ["Zn", 0.7713, 0.1514, 0.9009], ["O", 0.6004, 0.968, 0.146], ["Zn", 0.8739, 0.0321, 0.7322], ["O", 0.5863, 0.2845, 0.5782], ["Zn", 0.9374, 0.1839, 0.103], ["Zn", 0.3534, 0.5717, 0.3675], ["Zn", 0.1012, 0.1035, 0.8127], ["Zn", 0.6177, 0.6955, 0.5441], ["O", 0.1604, 0.6043, 0.0397], ["O", 0.6205, 0.8489, 0.9322], ["O", 0.8713, 0.782, 0.843], ["O", 0.8682, 0.6128, 0.6366], ["Zn", 0.2166, 0.8821, 0.2863], ["Zn", 0.943, 0.6754, 0.5195], ["Ge", 0.9473, 0.5249, 0.2937], ["Zn", 0.3953, 0.9789, 0.1297], ["O", 0.9054, 0.4421, 0.8323], ["O", 0.0547, 0.067, 0.0768], ["O", 0.6358, 0.1473, 0.9793], ["Zn", 0.5011, 0.3474, 0.2968], ["Zn", 0.387, 0.7209, 0.1753], ["O", 0.4132, 0.9968, 0.9719], ["O", 0.0532, 0.8734, 0.2555], ["Ge", 0.9745, 0.3204, 0.8892], ["O", 0.9999, 0.9792, 0.8139], ["Zn", 0.7201, 0.1584, 0.3282], ["O", 0.0559, 0.6376, 0.828], ["O", 0.3118, 0.9474, 0.7028], ["Zn", 0.3866, 0.4495, 0.8888], ["Zn", 0.7126, 0.3989, 0.1856], ["O", 0.8232, 0.0082, 0.9853], ["O", 0.8198, 0.1404, 0.2022], ["O", 0.0303, 0.2202, 0.2331], ["O", 0.5956, 0.3652, 0.7984], ["O", 0.0112, 0.8053, 0.0302], ["Zn", 0.3473, 0.1104, 0.3074], ["O", 0.2307, 0.3819, 0.1533], ["Zn", 0.5664, 0.002, 0.9618], ["O", 0.8411, 0.2052, 0.4312], ["O", 0.6454, 0.2944, 0.2799], ["Zn", 0.1107, 0.4491, 0.4789], ["Zn", 0.5517, 0.5334, 0.0867], ["O", 0.7123, 0.5903, 0.8244], ["O", 0.4244, 0.2276, 0.3846], ["O", 0.702, 0.5914, 0.4523], ["Zn", 0.5088, 0.7318, 0.9159], ["Zn", 0.9525, 0.6666, 0.9505], ["Zn", 0.0622, 0.0496, 0.2481], ["O", 0.6503, 0.0486, 0.4197], ["O", 0.9664, 0.5209, 0.4367], ["O", 0.2289, 0.5646, 0.4647], ["O", 0.2644, 0.6816, 0.6459], ["O", 0.6508, 0.8171, 0.3867], ["O", 0.8795, 0.5609, 0.0355], ["O", 0.0083, 0.0332, 0.4075], ["O", 0.2795, 0.1493, 0.5613], ["Zn", 0.1491, 0.3121, 0.2662], ["O", 0.6979, 0.8174, 0.6289], ["Zn", 0.4888, 0.2887, 0.7033], ["Zn", 0.2479, 0.6877, 0.8166], ["Ge", 0.9285, 0.1051, 0.4998], ["O", 0.6714, 0.4227, 0.0278], ["Zn", 0.0071, 0.8661, 0.4045], ["O", 0.374, 0.3913, 0.6149]]}, "run_times": ["r²SCAN and HSE06 on the channel's crystal in our DFT code (4 atoms): 11 s on 16 vCPUs (Intel Xeon).", "melt, quench and vibrations of the glass with PET-MAD, 6 runs (137 atoms): 3,555 to 3,923 s each on 4 vCPUs (AMD EPYC).", "r²SCAN relaxation of the glass in our DFT code, 6 runs (137 atoms): 162 to 1,329 s each on 16 vCPUs (AMD EPYC, Intel Xeon).", "levels of the glass in our DFT code, once with HSE06 and twice with dielectric-dependent PBE0, 6 runs (137 atoms): 705 to 1,399 s each on 16 vCPUs (AMD EPYC, Intel Xeon).", "melt and quench of the insulator on the channel with PET-MAD, 10 runs (322 atoms): 790 to 1,720 s each on 16 vCPUs (AMD EPYC, Intel Xeon).", "r²SCAN relaxation of the stack in our DFT code, 10 runs (412 atoms): 434 to 1,582 s each on 16 vCPUs (Intel Xeon)."]}